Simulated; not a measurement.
{"formula": "ScTiCoRu", "space_group": "F-43m", "property": "Mössbauer parameters", "of": {"nucleus": "99Ru"}, "method": {"name": "r²SCAN", "program": "dft", "known_error": "In our tests its isomer shifts missed 11 measured ones by 0.06 mm/s on average, of a range of 1.9."}, "notes": ["The parameters are for atoms at rest. Velocities are for the γ ray of 89.4 keV. The coupling is eQVzz, for the excited level's tabulated quadrupole moment Q of +231 mb (Stone, IAEA, INDC(NDS)-0833, 2021).", "The hyperfine field rests on the calculated magnetic order, leaves out its orbital and dipolar parts, which can be as large, and isn't given as a value. In our tests on two oxides, with parallel spins, it was 0.9 and 2.9 times the measured one.", "The isomer shift is against Ru metal, from the density at the nucleus by a straight line that is fitted to the measured shifts of 11 sites. Four of those are complex ions, which we calculated in salts of our own choice. We haven't compared this nucleus's calculated couplings with measured ones.", "The gradients are those of the magnetic state, whose order, uneven filling of the orbitals or slight distortion can give a site a gradient or an asymmetry that the structure's symmetry forbids.", "The remaining notes are on the crystal's structure and ground state.", "r²SCAN puts the magnetic metals Cr, Fe and Co too low in energy beside many of their compounds, so one that has been made can seem unstable, most of all where that element is among its competing phases.", "r²SCAN can give a metal moments that are too large, or that the real one lacks, and can choose the wrong order."], "structure": {"cell": {"a": 6.186}, "sites": [["Sc", "4a", 0, 0, 0], ["Ti", "4b", 0.5, 0.5, 0.5], ["Co", "4c", 0.25, 0.25, 0.25], ["Ru", "4d", 0.75, 0.75, 0.75]], "relaxed_in": "r²SCAN", "starting_structure": "a calculated one from the Alexandria database"}, "values": {"sites": {"Ru": {"isomer_shift_mm_per_s": 0.14, "quadrupole_coupling_mm_per_s": -0.08, "Vzz_1e21_V_per_m2": -1.02, "asymmetry": 0, "Vzz_axis": "along ⟨100⟩", "contact_hyperfine_field_T": null}}}, "ground_state": {"method": "r²SCAN", "program": "dft", "energy_above_hull_meV_per_atom": 48, "magnetic_order": "antiferromagnetic"}, "notes_on_the_results": {"notes": ["At Ru the calculation gives a contact hyperfine field of size 2.8 T.", "By Löwdin's projections, Ru's d orbitals hold 7.55 electrons, and dxy + dx²−y² − (dxz + dyz)/2 − dz² is 0.00, with z along the axis of Vzz. These counts move charge from anions to cations, so they compare only between sites with like neighbours, and to about 0.03 electron. A positive imbalance makes Vzz more positive, but uneven p orbitals, which aren't counted, often outweigh it.", "The structure's symmetry would allow no gradient at Ru, but the magnetic order, or a distortion too slight to be shown, breaks that symmetry."]}, "run_times": {"this_property": ["r²SCAN single point with electric field gradients, 6 runs (8 atoms, spin-polarised): from 54 s (1,694 k-points) to 3.9 min (3,380 k-points) on 16 vCPUs (Intel Xeon), summing to 12 min.", "r²SCAN single point, 2 runs (8 atoms, 2,048 k-points, spin-polarised): 87 s to 2.2 min each on 16 vCPUs (Intel Xeon).", "Together these used 4.3 vCPU-hours."]}}